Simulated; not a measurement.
{"formula": "CaAu2SnSe4", "space_group": "I222", "property": "band gap", "method": {"name": "HSE06, without phonons or spin–orbit coupling, but for the values that name the coupling", "program": "dft", "known_error": "In our tests on 150 semiconductors to which it gave 1 to 4 eV, HSE06 missed the measured gap by 0.3 eV on average, and was up to about 1 eV too narrow in ionic ones."}, "notes": ["The change that spin–orbit coupling makes to the gap is from HSE06 made self-consistent with it.", "In our tests on 16 gaps under 4 eV, HSE06 with the coupling was 0.2 eV narrower than measured on average, and it can be 1 eV narrower in an ionic crystal.", "Coordinates of k are in the reciprocal axes of the conventional cell."], "values": {"band_gap_eV": 1.79, "gap_type": "indirect", "valence_top_at": "zone-boundary point k = (0, 0, 1)", "conduction_bottom_at": "Γ", "least_direct_gap_eV": 1.96, "least_direct_gap_at": "zone-boundary point k = (0, 0, 1)", "band_gap_with_spin_orbit_eV": 1.74, "least_direct_gap_with_spin_orbit_eV": 1.91}, "structure": {"cell": {"a": 6.697, "b": 7.294, "c": 8.876}, "sites": [["Ca", "2a", 0, 0, 0], ["Au", "4h", 0.5, 0.2853, 0], ["Sn", "2d", 0, 0.5, 0], ["Se", "8k", 0.2111, 0.288, 0.8337]], "relaxed_in": "r²SCAN+rVV10", "starting_structure": "a calculated one from the Alexandria database"}, "ground_state": {"method": "r²SCAN+rVV10", "program": "dft", "energy_above_hull_meV_per_atom": 93, "band_gap_eV": 1.34, "band_gap_with_spin_orbit_eV": 1.29, "magnetic_order": "none"}, "run_times": {"this_property": ["HSE06 single point with band energies (8 atoms, 4×4×4 k-mesh, bands at 1 k-point): 19 s on 16 vCPUs (AMD EPYC).", "HSE06 single point (8 atoms, 16 k-points): 8 s on 16 vCPUs (AMD EPYC).", "HSE06+SOC single point (8 atoms, 16 k-points): 47 s on 16 vCPUs (AMD EPYC).", "Together these used 20 vCPU-minutes."]}}